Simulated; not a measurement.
{"formula": "MgBe2P2", "space_group": "P-3m1", "property": "elastic stiffness", "method": {"name": "r²SCAN, from the stresses under strains of about 1% with the atoms relaxed, at 0 K", "program": "dft", "known_error": "In our tests of r²SCAN on semiconductors and insulators without moments, the bulk modulus was typically 6% from the measured one (167 crystals), and the shear modulus 4%, mostly too high (57)."}, "notes": ["The constants are the independent ones, in Voigt's notation, with x along a and y in the plane of a and b.", "The first three moduli are a polycrystal's, as Hill's means of Reuss's and Voigt's bounds, and they give the sound speeds and the Debye temperature. The hydrostatic bulk modulus is a single crystal's, in the limit of zero pressure. The minimum conductivity is Cahill's estimate of what vibrations alone would carry in the same solid fully disordered, at high temperature, and isn't the crystal's.", "An elastically stable crystal can still have unstable vibrations."], "values": {"bulk_modulus_GPa": 93.8, "shear_modulus_GPa": 64.4, "young_modulus_GPa": 157, "poisson_ratio": 0.22, "elastically_stable": true, "elastic_constants_GPa": {"C11": 208, "C12": 43.8, "C13": 37.5, "C33": 191, "C44": 45.2, "C14": 3.1}, "density_g_per_cm3": 2.43, "hydrostatic_bulk_modulus_GPa": 93.6, "bulk_modulus_bounds_GPa": [93.6, 93.9], "shear_modulus_bounds_GPa": [61.7, 67.1], "universal_anisotropy_index": 0.45, "bulk_over_shear_modulus": 1.46, "young_moduli_along_x_y_z_GPa": [194, 194, 180], "linear_compressibilities_along_x_y_z_per_TPa": [3.39, 3.39, 3.91], "longitudinal_sound_speed_km_per_s": 8.6, "transverse_sound_speed_km_per_s": 5.15, "mean_sound_speed_km_per_s": 5.7, "debye_temperature_K": 700, "minimum_lattice_thermal_conductivity_W_per_m_K": 1.8}, "structure": {"cell": {"a": 3.645, "c": 6.203}, "sites": [["Mg", "1a", 0, 0, 0], ["Be", "2d", "1/3", "2/3", 0.3738], ["P", "2d", "1/3", "2/3", 0.7329]], "relaxed_in": "r²SCAN", "starting_structure": "a calculated one from the Materials Project"}, "ground_state": {"method": "r²SCAN", "program": "dft", "energy_above_hull_meV_per_atom": 0, "magnetic_order": "none"}, "notes_on_the_results": {"notes": ["The remaining notes are on the crystal's structure and ground state.", "At its size, the gap in r²SCAN is typically 20 to 40% too narrow, by our tests, and can be under half the real one."]}, "run_times": {"this_property": ["r²SCAN relaxation in a fixed cell for the elastic constants, 4 runs (5 atoms, 288 k-points): from 9 s (3 steps) to 14 s (4 steps) on 4 vCPUs (AMD EPYC), summing to 45 s."]}}